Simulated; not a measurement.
{"formula": "Eu3SiO6", "space_group": "Cmc2_1", "property": "orbital make-up of the electronic states", "method": {"name": "r²SCAN, with Löwdin's projections of the states", "program": "our DFT code", "known_error": "In our tests on 61 crystals, our DFT code and VASP agreed within 0.05 eV on a centre and 1 point on a share nine times in ten, but another choice of orbitals often changes a share by 10 to 60% of itself, and typically moves a centre by 0.1 eV, or by 0.3 for an early metal's d and 0.7 for a metal's p."}, "notes": ["Our DFT code projects the states on free atoms' orbitals, made orthogonal by Löwdin's method, and our own script averages over energy, so counts and shares are approximate.", "A shell's centre is the mean energy of the middle 80% of its filled states, over all its element's atoms, and its marks are the means around their 10% and 90% points. Its count includes its share of the bonds, so a formally empty shell has one too.", "What a shell has below the lowest energy that is counted, as in the 2s bands of N, O and F, is left out, so its count can be short.", "Energies are from the Fermi level, and states are counted down to −12 eV. A shell may have gaps between its marks, so its centre is a mean and needn't be a level. Weight in a distant band can pull a mark far out, and the centre too.", "Densities of states are of both spins, and are converged to about 5%, except beside narrow peaks and in dips. Those at the Fermi level are averaged over about 0.1 eV, so beside a steep edge they take in its tail.", "The rest of the states lies in shells that aren't named, such as most elements' outer s, or in no orbital, as between the atoms. Most metals' empty p shells aren't projected on, so their neighbours' counts and shares take in part of that weight.", "The d shell of Eu is wide enough to take in part of the neighbours' states, so its weight in the filled states and at the Fermi level can be too high.", "These states are calculated without spin–orbit coupling, which would split Eu 4f.", "The remaining notes are on the crystal's structure and ground state.", "r²SCAN can make the volume of a compound of divalent Eu 5% too small. It also binds trivalent Eu too weakly, by about 0.6 eV for each Eu atom beyond its usual error, in our test against measurement.", "r²SCAN can choose the wrong magnetic order in a metal."], "caution": "The crystal's structure or ground state is in some doubt; see the notes after the results.", "structure": {"cell": {"a": 9.103, "b": 11.458, "c": 5.483}, "sites": [["Eu", "4a", 0, 0.1026, 0], ["Eu", "8b", 0.1953, 0.3958, 0.0334], ["Si", "4a", 0, 0.3076, 0.5777], ["O", "4a", 0, 0.2922, 0.2807], ["O", "4a", 0, 0.4445, 0.671], ["O", "8b", 0.1424, 0.2459, 0.711], ["O", "8b", 0.1592, 0.012, 0.2699]], "relaxed_in": "r²SCAN", "starting_structure": "a guess, made by putting other elements into another crystal's structure, and relaxing or resizing it with learned potentials"}, "values": {"filled_shells": {"Eu 5d": {"electrons_per_atom": 1.1, "centre_eV": -4.18, "lower_mark_eV": -6.1, "upper_mark_eV": -2.8}, "Eu 4f": {"electrons_per_atom": 6.4, "centre_eV": -0.92, "lower_mark_eV": -1.7, "upper_mark_eV": -0.4}, "Si 3p": {"electrons_per_atom": 0.9, "centre_eV": -6.0, "lower_mark_eV": -6.3, "upper_mark_eV": -4.9}, "O 2p": {"electrons_per_atom": 4.9, "centre_eV": -4.02, "lower_mark_eV": -6.3, "upper_mark_eV": -2.7}}, "states_at_the_fermi_level_per_eV_per_atom": 0.99, "mean_states_per_eV_per_atom_in_ranges_from_the_fermi_level": {"−1.5 to 0 eV": 1.27, "−0.3 to 0 eV": 0.34, "0 to 0.3 eV": 0.66, "0 to 1.5 eV": 0.13}, "shares_at_the_fermi_level_percent": {"Eu 4f": 93, "O 2p": 5, "Eu 5d": 1, "the rest": 1}, "states_at_the_fermi_level_per_eV_per_atom_of_its_element": {"Eu 5d": 0.044, "Eu 4f": 3.05, "Si 3p": 0.009, "O 2p": 0.075}}, "ground_state": {"method": "r²SCAN", "program": "our DFT code", "energy_above_hull_meV_per_atom": 0, "magnetic_order": "ferromagnetic", "kind_of_order_is_decided_in_this_method": false}, "notes_on_the_results": {"notes": ["Within 1.5 eV of the Fermi level the density of states, per eV and atom and averaged over about 0.1 eV, is highest (3.04) at −0.70 eV. It stays above half of that from −0.88 to −0.58 eV. Within 1.5 eV of the Fermi level it is lowest (0.000) at the upper end of that range.", "The remaining notes are on the crystal's structure and ground state.", "Its Eu has a moment of about 6 μB, which marks it as trivalent, or nearly so. The real trivalent ion has no moment in its ground state, since its orbital moment, which is left out here, cancels its spin. r²SCAN also puts its one empty majority-spin 4f level at or just above the Fermi level, which closes any real gap or makes it far too narrow.", "The magnetic order is undecided, since the lowest states are too close to rank with confidence.", "r²SCAN puts europium's filled 4f states too high, which often closes a gap, and then makes its magnetic order unreliable. In that functional the crystal's electrons nearly fill whole bands, so the real one may well be a semiconductor."]}, "run_times": {"this_property": ["Our DFT code, r²SCAN single point with density of states (20 atoms, 175 k-points, 972-point k-mesh for the density of states, spin-polarised): 6.7 min on 16 vCPUs (Intel Xeon)."]}}